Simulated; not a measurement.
{"material": "amorphous Y₇₃Si₁₅Zr₁₂ oxynitride with 27% N", "family": "amorphous high-κ oxides", "design": {"base": "Y", "second": "Zr", "second_percent": 12, "third": "Si", "third_percent": 15, "fourth": null, "fourth_percent": 0, "nitrogen": 27}, "nominal_atomic_percent": {"N": 15.94, "O": 43.09, "Si": 6.15, "Y": 29.91, "Zr": 4.92}, "method": "The learned potential PET-MAD-S 1.6 cooled 6 melts of about 100 atoms (starting temperature 3500 to 4200 K) at 77 to 91 K/ps, with its pressure corrected to DFT's, to 45% of their starting temperature, and then to 300 K in a few ps. r²SCAN+rVV10 then relaxed each glass's atoms and volume at 0 K. Springs kept the hot anions from pairing. So fast a quench leaves more disorder than a real glass has, and the composition may really crystallise or unmix. VASP then calculated the cells in r²SCAN+rVV10 at one k-point, without spin. A cell counts as relaxed if no force is over 0.15 eV/Å. A learned potential proposes how the ions follow a strain or a field, and directions in which it slides are pinned. That can leave one cell's modulus a fifth too high. The moduli are Voigt's averages, an upper bound. Neighbours are counted within 1.32 times the cation's usual distance to its three nearest anions, and their means are over the cations. The mean bond length averages each kind of bond's median. The formation energy is from the elements' crystals and molecules, whose runs had their own cutoff and k-meshes, with no correction. The electrons' responses are plain r²SCAN's. The spectrum is of independent electrons on a finer mesh, with the empty bands raised by HSE06's shift. Tauc's line is fitted where α is 30,000 to 200,000 per cm, and no gap is given where it ends well below the cells' lowest transitions. The index is at 633 nm, from ε∞ in a finite field, with that spectrum's dispersion.", "check_against_measurements": {"summary": "Against measurements on dense films and bulk glasses of oxides and oxynitrides, this method's mean error, and its root-mean-square error in a change, were: density 1% low and 5% (45 cases); Young's modulus 18% low and 21% (29 cases); index 1% high and 3% (34 cases); dielectric constant κ 3% low and 37% (76 cases); Tauc gap 13% low and 23% (31 cases, and 1 with no value). Over amorphous materials of all sorts, they were 1% high and 2% for 50 bond lengths, and 1% high and 13% for 53 coordination numbers. No formation energy or thermal conductivity was compared.", "properties": {"density": {"bar": "met", "least_change_taken_as_resolved": "12%"}, "Young's modulus": {"bar": "missed, with an error in a change of 21% (23% among films), against a bar of 11% and 64% for predicting no change", "least_change_taken_as_resolved": "26%"}, "refractive index": {"bar": "missed, with an error in a change of 4.1% among films, against a bar of 3.5% and 19% for predicting no change", "least_change_taken_as_resolved": "7%"}, "dielectric constant κ": {"bar": "missed, with an error in a change of 37% (45% among films), against a bar of 15% and 90% for predicting no change", "least_change_taken_as_resolved": "57%"}, "Tauc gap": {"bar": "missed, with an error in a change of 23%, against a bar of 9% and 39% for predicting no change", "least_change_taken_as_resolved": "26%"}, "mean bond length": {"bar": "missed, with an error in a change of 2.7% among films, against a bar of 2% and 22% for predicting no change", "least_change_taken_as_resolved": "4%"}, "mean coordination number": {"bar": "missed, with an error in a change of 13% (15% among films), against a bar of 10% and 69% for predicting no change", "least_change_taken_as_resolved": "17%"}}}, "density_g_per_cm3": {"mean": 4.892, "standard_error": 0.025, "cells": 6}, "youngs_modulus_gpa": {"mean": 118.984, "standard_error": 4.275, "cells": 6}, "refractive_index": {"mean": 2.125, "standard_error": 0.004, "cells": 4}, "static_dielectric_constant": {"mean": 17.962, "standard_error": 0.523, "cells": 4}, "tauc_gap_ev": {"mean": 3.848, "standard_error": 0.094, "cells": 4}, "mean_coordination": {"mean": 5.717, "standard_error": 0.056, "cells": 6}, "mean_bond_length_angstrom": {"mean": 2.23, "standard_error": 0.004, "cells": 6}, "formation_energy_ev_per_atom": {"mean": -3.11, "standard_error": 0.008, "cells": 6}, "reuss_lower_bound_on_youngs_modulus_gpa": 112.183, "neighbours": {"N": {"Si": {"number": 0.76, "median_distance_angstrom": 1.712}, "Y": {"number": 2.948, "median_distance_angstrom": 2.388}, "Zr": {"number": 0.562, "median_distance_angstrom": 2.088}}, "O": {"Si": {"number": 0.288, "median_distance_angstrom": 1.663}, "Y": {"number": 3.142, "median_distance_angstrom": 2.294}, "Zr": {"number": 0.423, "median_distance_angstrom": 2.152}}, "Si": {"N": {"number": 1.973, "median_distance_angstrom": 1.712}, "O": {"number": 2.027, "median_distance_angstrom": 1.663}}, "Y": {"N": {"number": 1.572, "median_distance_angstrom": 2.388}, "O": {"number": 4.539, "median_distance_angstrom": 2.294}}, "Zr": {"N": {"number": 1.8, "median_distance_angstrom": 2.088}, "O": {"number": 3.667, "median_distance_angstrom": 2.152}}}, "spectrum": {"note": "Near and below the gap it includes the defect states that so fast a quench leaves.", "photon_energy_ev": [2.8, 3.3, 3.8, 4.3, 4.8, 5.3, 5.8, 6.3, 6.8], "epsilon_2": [0.0, 0.004, 0.049, 0.309, 1.083, 2.023, 2.613, 3.27, 3.835]}, "notes_on_the_results": {"remarks": ["HSE06's highest filled and lowest empty levels at Γ, which may be a defect's, lie 3.94, 3.47, 3.55, 3.00 eV apart in the cells. It puts the six levels on each side of the gap 0.86 eV further apart, on average, than r²SCAN does.", "Tauc's line is fitted to the cells' mean r²SCAN spectrum of independent electrons, raised by that much, where α is 30,000 to 200,000 cm⁻¹. α first reaches 10,000 cm⁻¹ at 4.05 eV and 100,000 cm⁻¹ at 4.80 eV.", "The cells' own indices are 2.131, 2.117, 2.132, 2.120, and those cells' mean density is 4.905 g/cm³."]}, "run_times": ["melt and quench on the learned potential PET-MAD-S 1.6 (with VASP's single points, to correct its pressure), 6 runs (100 to 103 atoms): 5,520 to 8,518 s each on 4 vCPUs (AMD EPYC).", "r²SCAN+rVV10 relaxation in VASP, 6 runs (100 to 103 atoms): 313 to 604 s each on 16 vCPUs (AMD EPYC, Intel Xeon).", "r²SCAN response to a field in VASP, 4 runs (100 atoms): 1,880 to 3,879 s each on 16 vCPUs (AMD EPYC).", "r²SCAN+rVV10 force constants in VASP, 4 runs (100 atoms): 503 to 810 s each on 16 vCPUs (AMD EPYC, Intel Xeon).", "r²SCAN+rVV10 elastic constants in VASP, 6 runs (100 to 103 atoms): 657 to 1,345 s each on 16 vCPUs (AMD EPYC, Intel Xeon).", "HSE06 levels in VASP, 4 runs (100 atoms): 234 to 467 s each on 16 vCPUs (AMD EPYC, Intel Xeon).", "r²SCAN optical spectrum in VASP, 4 runs (100 atoms): 674 to 1,181 s each on 16 vCPUs (AMD EPYC)."]}